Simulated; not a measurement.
{"formula": "Na3NpO4", "space_group": "Fmmm", "property": "Mössbauer parameters", "of": {"nucleus": "237Np"}, "method": {"name": "r²SCAN", "program": "dft", "known_error": "In our tests its isomer shifts missed 6 measured ones by 6 mm/s on average, of a range of 92."}, "notes": ["The parameters are for atoms at rest. They are calculated with harder PAW data than usual. Velocities are for the γ ray of 59.54 keV. They are calculated without the U, on the structure and in the magnetic order that r²SCAN+U gave. The coupling is eQVzz, for the ground level's tabulated quadrupole moment Q of +3886 mb (Stone, IAEA, INDC(NDS)-0833, 2021).", "The isomer shift is against NpAl₂, from the density at the nucleus by a straight line that is fitted to the measured shifts of 6 sites. So few sites, of which only one is in a metal, make the known error itself unsure. The one of Np(VI) was missed by 16 mm/s when it was left out of the fit. We haven't compared this nucleus's calculated couplings with measured ones.", "Spin–orbit coupling is left out, which can move the gradients at and beside Np. In our tests it moved some heavy elements' by next to nothing, and Bi's in Bi₂Se₃ by over half.", "The gradients are those of the magnetic state, whose order, uneven filling of the orbitals or slight distortion can give a site a gradient or an asymmetry that the structure's symmetry forbids.", "The remaining notes are on the crystal's structure and ground state.", "The ground state's moments on neptunium are the spins alone, without the orbital moments that spin–orbit coupling brings. The real moments on neptunium, and their order, may be quite different, or they may vanish.", "With spin–orbit coupling a gap in r²SCAN+U is usually too narrow, so it needn't be nearer the real one than the gap without.", "r²SCAN+U can choose the wrong magnetic order, or give one to a crystal that really has none."], "caution": "The crystal's structure or ground state is in some doubt; see the notes after the results.", "values": {"sites": {"Np": {"isomer_shift_mm_per_s": -34, "quadrupole_coupling_mm_per_s": null}}}, "structure": {"cell": {"a": 6.661, "b": 9.509, "c": 13.371}, "sites": [["Na", "8e", 0.25, 0.25, 0], ["Na", "8f", 0.25, 0.25, 0.25], ["Na", "8i", 0, 0, 0.117], ["Np", "8i", 0, 0, 0.3687], ["O", "8d", 0.25, 0, 0.25], ["O", "8g", 0.2776, 0, 0], ["O", "16m", 0, 0.2072, 0.3724]], "relaxed_in": "r²SCAN+U (U = 1 eV on Np)", "starting_structure": "a measured one from the Crystallography Open Database"}, "ground_state": {"method": "r²SCAN+U", "program": "dft", "energy_above_hull_meV_per_atom": 0, "magnetic_order": "antiferromagnetic"}, "notes_on_the_results": {"notes": ["At Np the calculation gives a quadrupole coupling eQVzz of +43.54 mm/s, from Vzz = +22.3 at 18° to its shortest bond (to O) and η = 0.94, with Vzz in 10²¹ V/m².", "No quadrupole coupling is given as a value, since the f shell may be partly filled, and this calculation can't be relied on for which of its orbitals are filled.", "No hyperfine field is given, since at Np it usually comes mostly from the 5f electrons' orbital moment, which needs spin–orbit coupling.", "The remaining notes are on the crystal's structure and ground state.", "An order of the f orbitals strains the crystal by up to 0.4%, which is averaged out in the structure that is given.", "The electrons with a U may settle in several states, and this is the lowest that a search found in this cell.", "The ground state's band edges weren't searched for again with spin–orbit coupling, so its gap with that may be too wide."]}, "run_times": {"this_property": ["r²SCAN single point, 2 runs (32 atoms, spin-polarised): 36 s (24 k-points) and 69 s (96 k-points) on 16 vCPUs (AMD EPYC).", "r²SCAN single point with electric field gradients (32 atoms, 96 k-points, spin-polarised, 800 eV cutoff): 2.1 min on 16 vCPUs (AMD EPYC).", "Together these used 62 vCPU-minutes."]}}